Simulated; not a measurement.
{"formula": "BaYFeO4", "space_group": "Pnma", "property": "effective masses", "method": {"name": "r²SCAN+U without spin–orbit coupling or phonons, as the bare bands' conductivity masses, averaged over each edge's carriers at 300 K", "program": "The DFT code and BoltzTraP2 26.3.1"}, "notes": ["A carrier's mass is the harmonic mean over directions.", "The distance to the next band is the least at one k-point, among the states within 0.1 eV of the edge.", "A density-of-states mass is that of one band with both spins which would hold as many carriers.", "The moments are held in their order, which a real crystal may have lost at 300 K. Another order, even of nearly the same energy, can halve or double a heavy mass.", "These masses can depend strongly on the U, and with the same U two codes differed by a quarter in one of our tests. Real carriers in such a crystal may hop as small polarons, which are left out.", "Coordinates of k are in the reciprocal axes of the conventional cell.", "The remaining notes are on the crystal's structure and ground state.", "In our tests on oxides, the gap in r²SCAN with a U missed measured ones by 0.5 eV on average, and was about as often too wide as too narrow.", "r²SCAN+U can choose the wrong magnetic order, or give one to a crystal that really has none."], "caution": "Some of these results are doubtful; see the notes after them.", "values": {"electron_mass_mₑ": 8.0, "electron_masses_by_direction_mₑ": {"along b": 4.3, "along a": 10, "along c": 22}, "electron_density_of_states_mass_mₑ": 6.0, "effective_density_of_conduction_states_at_300_K_per_cm3": 3.6e+20, "conduction_bottom_at": "near k = (0.17, 0, 0)", "distance_to_the_next_conduction_band_of_its_spin_eV": 0.0, "distance_to_the_conduction_bottom_of_the_other_spin_eV": 0.06, "hole_mass_mₑ": 2.1, "hole_masses_by_direction_mₑ": {"along b": 0.84, "along a": 6.5, "along c": 18}, "hole_density_of_states_mass_mₑ": 3.5, "effective_density_of_valence_states_at_300_K_per_cm3": 1.6e+20, "valence_top_at": "zone-boundary point k = (0, 0, 0.5)", "distance_to_the_next_valence_band_of_its_spin_eV": 0.0, "distance_to_the_valence_top_of_the_other_spin_eV": 0.21}, "structure": {"cell": {"a": 13.164, "b": 5.701, "c": 10.267}, "sites": [["Ba", "4c", 0.0856, 0.25, 0.1042], ["Ba", "4c", 0.2881, 0.25, 0.8264], ["Y", "4c", 0.0854, 0.25, 0.4856], ["Y", "4c", 0.3569, 0.25, 0.1903], ["Fe", "4c", 0.0309, 0.25, 0.7842], ["Fe", "4c", 0.3101, 0.25, 0.477], ["O", "4c", 0.2094, 0.25, 0.3177], ["O", "4c", 0.4126, 0.25, 0.6162], ["O", "8d", 0.0065, 0.0097, 0.6403], ["O", "8d", 0.1112, 0.0012, 0.8686], ["O", "8d", 0.2179, 0.0092, 0.5577]], "relaxed_in": "r²SCAN+U (U = 2.5 eV on Fe)", "starting_structure": "a measured one from the Crystallography Open Database"}, "ground_state": {"method": "r²SCAN+U", "program": "dft", "energy_above_hull_meV_per_atom": 0, "magnetic_order": "ferrimagnetic"}, "notes_on_the_results": {"notes": ["Two bands of one spin meet at the valence top.", "HSE06 puts the conduction bottom near k = (0.33, 0, 0), so the electrons' masses may differ from these.", "HSE06 puts the valence top near k = (0.33, 0, 0), so the holes' masses may differ from these."], "on_the_method": {"known_error": "We have no test on magnets or on bands as narrow as its electrons', whose masses depend strongly on the functional and the U, and whose real carriers often hop as small polarons."}}, "run_times": {"this_property": ["r²SCAN+U single point with band energies, 8 runs (56 atoms, 72 k-points, spin-polarised): from 84 s (bands at 2 k-points) to 5.7 min (bands at 164 k-points) on 16 vCPUs (AMD EPYC), summing to 31 min.", "BoltzTraP2, band interpolation and Boltzmann transport (56 atoms, 42 bands, 281 irreducible k-points): 9 s on 4 vCPUs (AMD EPYC).", "Together these used 8.3 vCPU-hours."]}}